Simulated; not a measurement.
{"formula": "Zr2Ni3Al5", "space_group": "Cmc2_1", "property": "orbital make-up of the electronic states", "method": {"name": "r²SCAN, with Löwdin's projections of the states", "program": "our DFT code", "known_error": "In our tests on 61 crystals, our DFT code and VASP agreed within 0.05 eV on a centre and 1 point on a share nine times in ten, but another choice of orbitals often changes a share by 10 to 60% of itself, and typically moves a centre by 0.1 eV, or by 0.3 for an early metal's d and 0.7 for a metal's p."}, "notes": ["Our DFT code projects the states on free atoms' orbitals, made orthogonal by Löwdin's method, and our own script averages over energy, so counts and shares are approximate.", "A shell's centre is the mean energy of the middle 80% of its filled states, over all its element's atoms, and its marks are the means around their 10% and 90% points. Its count includes its share of the bonds, so a formally empty shell has one too.", "Energies are from the Fermi level, and states are counted down to −12 eV, or −17 for Zr 4d and Al 3p. A shell may have gaps between its marks, so its centre is a mean and needn't be a level. Weight in a distant band can pull a mark far out, and the centre too.", "Densities of states are of both spins, and are converged to about 5%, except beside narrow peaks and in dips. Those at the Fermi level are averaged over about 0.1 eV, so beside a steep edge they take in its tail.", "The rest of the states lies in shells that aren't named, such as most elements' outer s, or in no orbital, as between the atoms. Most metals' empty p shells aren't projected on, so their neighbours' counts and shares take in part of that weight."], "structure": {"cell": {"a": 4.007, "b": 23.742, "c": 6.35}, "sites": [["Zr", "4a", 0, 0.0221, 0], ["Zr", "4a", 0, 0.3271, 0.0381], ["Ni", "4a", 0, 0.1081, 0.7481], ["Ni", "4a", 0, 0.2737, 0.5499], ["Ni", "4a", 0, 0.4525, 0.7772], ["Al", "4a", 0, 0.0974, 0.3643], ["Al", "4a", 0, 0.2077, 0.8415], ["Al", "4a", 0, 0.2126, 0.251], ["Al", "4a", 0, 0.3748, 0.5153], ["Al", "4a", 0, 0.4466, 0.1667]], "relaxed_in": "r²SCAN", "starting_structure": "a calculated one from the Alexandria database"}, "values": {"filled_shells": {"Zr 4d": {"electrons_per_atom": 3.2, "centre_eV": -2.26, "lower_mark_eV": -5.4, "upper_mark_eV": -0.4}, "Ni 3d": {"electrons_per_atom": 8.9, "centre_eV": -2.28, "lower_mark_eV": -3.4, "upper_mark_eV": -1.2}, "Al 3p": {"electrons_per_atom": 2.3, "centre_eV": -3.29, "lower_mark_eV": -7.0, "upper_mark_eV": -0.7}}, "states_at_the_fermi_level_per_eV_per_atom": 0.4, "mean_states_per_eV_per_atom_in_ranges_from_the_fermi_level": {"−1.5 to 0 eV": 0.68, "−0.3 to 0 eV": 0.5, "0 to 0.3 eV": 0.41, "0 to 1.5 eV": 0.43}, "shares_at_the_fermi_level_percent": {"Zr 4d": 38, "Al 3p": 29, "Ni 3d": 22, "the rest": 11}, "states_at_the_fermi_level_per_eV_per_atom_of_its_element": {"Zr 4d": 0.76, "Ni 3d": 0.3, "Al 3p": 0.23}}, "ground_state": {"method": "r²SCAN", "program": "our DFT code", "energy_above_hull_meV_per_atom": 42, "magnetic_order": "none"}, "notes_on_the_results": {"notes": ["Within 1.5 eV of the Fermi level the density of states, per eV and atom and averaged over about 0.1 eV, is highest (0.95) at −1.30 eV. Within 1.5 eV of the Fermi level it is lowest (0.27) at +0.80 eV."]}, "run_times": {"this_property": ["Our DFT code, r²SCAN single point with density of states (20 atoms, 486 k-points, 3,179-point k-mesh for the density of states): 4.4 min on 16 vCPUs (AMD EPYC)."]}}